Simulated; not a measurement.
{"formula": "ZrTaFe2", "space_group": "Fm-3m", "property": "magnetocrystalline anisotropy and orbital moments", "method": {"name": "r²SCAN with spin–orbit coupling, in the projected form, by second variation, summed by tetrahedra", "program": "dft", "known_error": "On 20 ferromagnetic metals in our tests, given their measured structures and orders, it had the measured easy direction for 16 and the anisotropy constant within a factor of two for 10, but another order can reverse its sign. r²SCAN has no unique form for spins that can tilt. On 60 random magnets with small cells, in the DFT code but with smearing, older PAW data and coarser k-meshes, the spin–orbit part in its multicollinear form, which we trust less, differed from the projected form's by a median of 21%, and had the other sign for 6. In the projected form, second variation came within 10% of self-consistent runs for 56 of the 58 of those that had both."}, "notes": ["The anisotropy is for 0 K, and includes the dipolar energy. We haven't tested the orbital moments against measurements.", "The remaining notes are on the crystal's structure and ground state.", "r²SCAN puts the magnetic metals Cr, Fe and Co too low in energy beside many of their compounds, so one that has been made can seem unstable, most of all where that element is among its competing phases.", "r²SCAN can give a metal moments that are too large, or that the real one lacks, and can choose the wrong order."], "caution": "Some of these results are doubtful; see the notes after them.", "values": {"anisotropy_constant_MJ_per_m3": 0.037, "anisotropy_energy_meV_per_magnetic_atom": 0.007, "easy_axis": "c", "direction_is_clear_of_the_k_point_error": false, "orbital_moments_μB": {"spins along c": {"Fe": 0.034}, "spins along a": {"Fe": 0.032}}}, "structure": {"cell": {"a": 6.239}, "sites": [["Zr", "4a", 0, 0, 0], ["Ta", "4b", 0.5, 0.5, 0.5], ["Fe", "8c", 0.25, 0.25, 0.25]], "relaxed_in": "r²SCAN", "starting_structure": "a calculated one from the Alexandria database"}, "ground_state": {"method": "r²SCAN", "program": "dft", "energy_above_hull_meV_per_atom": 137, "magnetic_order": "antiferromagnetic"}, "notes_on_the_results": {"notes": ["In the calculated order, spins are opposed in 1/3 of the Fe–Fe pairs at 3.12 Å and in 2/3 at 4.41 Å. The real crystal's pattern can be another.", "Spin–orbit coupling is added to the collinear state by second variation. In r²SCAN the spin moments within atomic spheres are Fe ±1.56 μB.", "The easy axis comes out as c. Spins at right angles to it, along a, cost 0.0070 meV per magnetic atom more, so K = 0.0368 MJ/m³, to within about 0.0394 from the k-points and how they are summed. K is too near its error, so which direction is easier isn't settled. The order has less symmetry than the crystal, and this is for the domain whose spins are reversed by the shortest step along [011] and kept by that along [110].", "In meV per magnetic atom, the energy along a less that along c is made of +0.043 from spin–orbit coupling in second variation with smearing, −0.015 from removing the smearing and −0.021 from the dipolar fields between the atoms (without a sample's shape). Half the change in each element's spin–orbit energy is Zr +0.091, Ta +0.065, Fe −0.153. That splits what two elements cause together equally between them, and would add up to the first part if second order were exact. Here the shares add up to +0.002, which is far from it, so they are at best a rough guide to which element causes the anisotropy.", "Orbital moments are means over a site's atoms, projected on orthogonalised (Löwdin) atomic orbitals, in second variation, and positive where parallel to the atom's spin.", "The elements' parts nearly cancel, so second variation may be far off a self-consistent result.", "The dipolar part is summed over the spin density of the run without spin–orbit coupling. It leaves out each atom's field on itself, taking an atom to be all the points that lie nearest to it. With touching spheres as the atoms, it would be −0.0198 meV per magnetic atom, in place of −0.0214.", "In its projected form, r²SCAN sees the spin density only along the direction that is being tested, so a tilt of the spins away from that direction has no exchange field.", "By the DFT code's own check, second variation's spin–orbit part may be off even in sign, through terms of higher order in the coupling or too coarse a k-mesh.", "The finest k-mesh has 11,664 points. The directions' energies are summed on it by tetrahedra, which have no smearing but converge more slowly with the k-mesh. The density, the spin and orbital moments and the elements' shares have a Gaussian smearing of 0.1 eV. The PAW data and the cutoff, of 561 eV, are the defaults of the DFT code.", "The remaining notes are on the crystal's structure and ground state.", "In its magnetic order, a distortion strains the crystal by up to 1.5%, which is averaged out in the structure that is given."]}, "run_times": {"this_property": ["r²SCAN single point (8 atoms, 432 k-points, spin-polarised): 54 s on 4 vCPUs (Intel Xeon).", "NumPy and SciPy, dipolar sum over the spin density: 9 s on 4 vCPUs (Intel Xeon).", "r²SCAN single point with force-theorem magnetic anisotropy, continued from the converged state, 2 runs (8 atoms, 432 k-points, spin-polarised): 13 min (3,456-point k-mesh for the non-self-consistent bands) and 34 min (11,664-point k-mesh for the non-self-consistent bands) on 4 vCPUs (Intel Xeon).", "Together these used 3.2 vCPU-hours."]}}